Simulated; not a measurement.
{"formula": "C5H6AuCl2N11", "space_group": "P-1", "property": "relaxed structure and formation energy", "method": {"name": "r²SCAN+rVV10", "program": "dft", "known_error": "On molecular and organic crystals with hydrogen in our tests, none with a Hubbard U, it put 14 formation energies 0.1 eV per atom below their measured enthalpies, and made volumes 5% too small, on average. Its competing phases and elements may have used any of our builds. Put on one zero, their energies agreed within 0.13 meV per atom in nine of ten, but about one magnetic run in fifty ended in another state."}, "notes": ["The values with spin–orbit coupling rest on a further run, with no atom moved. All the others leave it out.", "The hull is built from a list of measured and predicted phases of these elements, in the same method. Most of those were relaxed by a learned potential and then loosely by DFT, which in a few left the potential's cell as it was.", "In our tests the cohesive energies of 22 transition metals missed by 0.4 eV per atom on average, and a compound carries its elements' errors in proportion.", "The formation energy leaves out zero-point energy, which matters with so much hydrogen.", "The cohesive energy is relative to free atoms, and not to free molecules.", "An organic compound can lie far above the hull and still keep, since its bonds change only over high barriers.", "The groups are judged by their atoms' distances, and leave out bonds to metals.", "A label such as C1 counts that element's sites, in the structure's order.", "The formation energy is relative to fcc Au, graphite, N₂ molecules, H₂ molecules and Cl₂ molecules.", "Our list of phases has no other structure of this formula, so none was compared.", "r²SCAN makes azides too stable beside N₂. In our tests without dispersion, 11 metal azides all came out below their measured formation enthalpies (Gray and Waddington, 1956, Proc. R. Soc. Lond. A 235, 106), by 0.5 to 1.1 eV for each N₃ group. So an azide can seem stable though the real one would release energy by giving off N₂.", "In a crystal of molecules, the gap in r²SCAN+rVV10 was typically 35 to 45% narrower than by G₀W₀ in our tests."], "structure": {"cell": {"a": 7.214, "b": 7.948, "c": 11.155, "alpha": 93.43, "beta": 100.34, "gamma": 98.29}, "sites": [["Au", "2i", 0.2389, 0.1454, 0.0833], ["C", "2i", 0.0994, 0.0628, 0.3578], ["C", "2i", 0.2104, 0.3713, 0.4262], ["C", "2i", 0.2636, 0.2844, 0.2439], ["C", "2i", 0.3007, 0.5082, 0.3803], ["C", "2i", 0.4292, 0.5585, 0.1878], ["N", "2i", 0.016, 0.3337, 0.7945], ["N", "2i", 0.064, 0.3286, 0.8976], ["N", "2i", 0.1072, 0.3366, 0.0078], ["N", "2i", 0.1887, 0.234, 0.3408], ["N", "2i", 0.1945, 0.0125, 0.9136], ["N", "2i", 0.2484, 0.8756, 0.9069], ["N", "2i", 0.3341, 0.4518, 0.2678], ["N", "2i", 0.2947, 0.7454, 0.8916], ["N", "2i", 0.3678, 0.9546, 0.1599], ["N", "2i", 0.3975, 0.9837, 0.6608], ["N", "2i", 0.4873, 0.9934, 0.2521], ["H", "2i", 0.0503, 0.9367, 0.6383], ["H", "2i", 0.1093, 0.9762, 0.281], ["H", "2i", 0.1739, 0.0233, 0.4428], ["H", "2i", 0.3282, 0.6271, 0.1344], ["H", "2i", 0.4884, 0.4764, 0.1283], ["H", "2i", 0.4554, 0.352, 0.7555], ["Cl", "2i", 0.1434, 0.3566, 0.5625], ["Cl", "2i", 0.3663, 0.7094, 0.4449]], "relaxed_in": "r²SCAN+rVV10", "before_relaxation": {"source": "a measured one from the Crystallography Open Database", "space_group": "P-1", "cell": {"a": 7.364, "b": 7.99, "c": 11.294, "alpha": 93.04, "beta": 101.38, "gamma": 95.61}, "sites": [["Au", "2i", 0.2289, 0.1404, 0.0867], ["C", "2i", 0.0848, 0.0648, 0.3549], ["C", "2i", 0.2041, 0.367, 0.4243], ["C", "2i", 0.2455, 0.2788, 0.2433], ["C", "2i", 0.2895, 0.4968, 0.3788], ["C", "2i", 0.4096, 0.5457, 0.1878], ["N", "2i", 0.0368, 0.3391, 0.7963], ["N", "2i", 0.0654, 0.325, 0.898], ["N", "2i", 0.0849, 0.3241, 0.0075], ["N", "2i", 0.1782, 0.2316, 0.3395], ["N", "2i", 0.199, 0.0119, 0.9212], ["N", "2i", 0.2659, 0.8783, 0.9177], ["N", "2i", 0.3161, 0.4419, 0.2668], ["N", "2i", 0.3248, 0.7528, 0.9058], ["N", "2i", 0.3645, 0.9546, 0.1687], ["N", "2i", 0.4044, 0.9832, 0.6534], ["N", "2i", 0.4848, 0.9964, 0.2597], ["H", "2i", 0.0453, 0.925, 0.6408], ["H", "2i", 0.0891, 0.9866, 0.286], ["H", "2i", 0.1486, 0.0219, 0.4299], ["H", "2i", 0.3242, 0.622, 0.1482], ["H", "2i", 0.446, 0.4723, 0.1263], ["H", "2i", 0.4791, 0.3881, 0.7635], ["Cl", "2i", 0.1448, 0.3528, 0.5615], ["Cl", "2i", 0.3584, 0.6957, 0.4435]]}}, "values": {"formation_energy_eV_per_atom": 0.239, "energy_above_hull_meV_per_atom": 525, "cohesive_energy_eV_per_atom": 4.23, "band_gap_eV": 2.14, "gap_is_direct": true, "least_direct_gap_eV": 2.14, "density_g_per_cm3": 2.61, "volume_Å3_per_atom": 12.41, "magnetic_order": "none", "formation_energy_with_spin_orbit_eV_per_atom": 0.237, "band_gap_with_spin_orbit_eV": 2.15, "least_direct_gap_with_spin_orbit_eV": 2.15, "covalent_groups_of_non_metals_per_formula_unit": {"C5H6Cl2N2": 1, "N3": 3}, "dimensions_of_bonding": 0, "is_polar": false, "nearest_neighbours_Å": {"C–H": 1.08, "N–N": 1.14, "C–N": 1.35, "C–C": 1.36, "C–Cl": 1.68, "Au–C": 2.01}, "neighbours": {"Au": "1 C at 2.01 Å and 3 N (1 at 2.04, 1 at 2.05 and 1 at 2.06 Å) [AuCN₃ square, angles 85 to 94°]", "C1 and C5": "3 H at 1.08 to 1.09 Å and 1 N at 1.46 Å", "C2 and C4": "1 C at 1.36 Å, 1 N at 1.38 Å (C–C–N 107°) and 1 Cl at 1.68 Å", "C3": "2 N at 1.35 Å (107° apart) and 1 Au at 2.01 Å", "N1, N8 and N10": "1 N at 1.14 to 1.15 Å", "N2, N6 and N11": "2 N at 1.14 to 1.21 Å (174 to 175° apart)", "N3, N5 and N9": "1 N at 1.21 Å and 1 Au at 2.04 to 2.06 Å (N–N–Au 117 to 118°)", "N4 and N7": "3 C at 1.35 to 1.46 Å", "H1, H2, H3, H4, H5 and H6": "1 C at 1.08 to 1.09 Å", "Cl1 and Cl2": "1 C at 1.68 Å"}, "shortest_distances_of_other_pairs_Å": {"Au–Au": 3.95}, "lowest_mixture_of_other_formulas": [{"formula": "N2", "space_group": "P4_2/mnm", "share_of_atoms": 0.38, "formation_energy_eV_per_atom": -0.047, "structure_is_from": "the Materials Project"}, {"formula": "NH4Cl", "space_group": "P-43m", "share_of_atoms": 0.3, "formation_energy_eV_per_atom": -0.706, "structure_is_from": "the Materials Project"}, {"formula": "C", "share_of_atoms": 0.2}, {"formula": "NH4AuCl3", "space_group": "P-1", "share_of_atoms": 0.09, "formation_energy_eV_per_atom": -0.619, "structure_is_from": "Alexandria"}, {"formula": "Au", "share_of_atoms": 0.03}], "energy_above_that_mixture_meV_per_atom": 525}, "measured": ["The calculation began from the structure of COD 4089109 (doi:10.1021/acs.organomet.6b00714).", "Measured: volume 12.93 Å³/atom (150 K, diffraction)."], "notes_on_the_results": {"notes": ["DFT reaches this structure both by itself and after a learned potential has taken the relaxation's first steps. No distortion of lower symmetry was looked for, except any that an order of spins or orbitals brings, so the crystal may be unstable against one.", "The strongest bonds, judged by their lengths, form separate AuC₅N₁₁H₆Cl₂ groups, and the shortest contact between those is N–H at 2.44 Å. Between atoms other than H it is N–Cl at 2.90 Å.", "The relaxed crystal is itself among the listed phases, and the Materials Project or the COD lists a sample in its space group.", "No moments survive from a start with parallel spins.", "The band gap is direct, at the zone-boundary point k = (0, 0.5, 0). The conduction bands are as low at the zone-boundary point k = (0, 0.5, −0.5), to within 0.01 eV. Here k is in the reciprocal axes of the conventional cell."]}, "run_times": {"relaxation_and_ground_state": ["The learned potential PET-MAD, first guess at the structure, which DFT may not use (50 atoms): 26 s on 4 vCPUs (AMD EPYC).", "r²SCAN+rVV10 single point, 3 runs (50 atoms): from 8 s (12 k-points) to 24 s (12 k-points, spin-polarised) on 16 vCPUs (Intel Xeon), summing to 51 s.", "r²SCAN+rVV10 relaxation, 4 runs (50 atoms): from 9 s (18 k-points, 2 steps) to 42 s (12 k-points, 11 steps) on 16 vCPUs (Intel Xeon), summing to 1.8 min.", "r²SCAN+rVV10 single point with band energies, 2 runs (50 atoms, 18 k-points): 13 s (bands at 29 k-points) and 27 s (bands at 54 k-points) on 16 vCPUs (Intel Xeon).", "r²SCAN+rVV10+SOC single point with band energies (50 atoms, 12 k-points, bands at 12 k-points): 28 s on 16 vCPUs (Intel Xeon).", "Together these used 63 vCPU-minutes."]}}